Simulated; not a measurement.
{"formula": "LaMgIr2Ge2", "space_group": "P-3m1", "property": "optical response and colour of a metal", "method": {"name": "r²SCAN", "program": "dft", "known_error": "In our tests on 21 metals, its reflectance near 633 nm missed the measured one by 4 percentage points in the median, but by 19 to 28 in copper, TiN and AuAl₂, and in an earlier test by 38 in VN."}, "notes": ["The spectrum is that of independent particles, without local fields or spin–orbit coupling. The free electrons' damping isn't calculated, but taken as 0.1 eV. The transitions between bands are smeared by 0.1 eV, and their lifetimes, which would smooth peaks and dips, are left out.", "A reflectance is a flat surface's at normal incidence, and the colour is that of its mirror reflection in daylight. They and ε are means over polarisations. The film is free-standing and has that mean ε, and the sunlight is AM1.5G. The sphere is far smaller than the wavelength, and a value for a range is a mean over photon energy.", "r²SCAN misplaces the f levels of La, so the transitions from or to them are unreliable.", "The lowest plasmon is taken as the first energy at which ε₁ rises through zero with an ε₂ under 2, or under 5 if that zero is sharp. The strongest peak of energy loss can lie far higher. Over 8 eV ε₁ often grazes zero, so the plasmon can be many eV wide, and another zero could have counted. Its energy hasn't been tested against measurement."], "caution": "The crystal's structure or ground state is in some doubt; see the notes after the results.", "values": {"unscreened_plasma_energy_of_free_electrons_eV": 5.22, "least_unscreened_plasma_energy_over_polarisations_eV": 2.82, "polarisation_of_plasmon_and_onset": "across c", "lowest_plasmon_eV": 15.52, "interband_onset_eV": null, "reflectance_percent": {"450 nm": 46, "550 nm": 48, "633 nm": 53, "650 nm": 53}, "permittivity_at_633_nm": {"ε1": 0.65, "ε2": 18}, "interband_ε2": {"0.5 eV": 46, "0.75 eV": 25, "1 eV": 13, "1.25 eV": 11, "1.5 eV": 15, "2 eV": 17, "3 eV": 9.2, "5 eV": 7.8}, "colour_CIELAB": {"L*": 76, "a*": 2, "b*": 3, "C*": 4}, "sunlight_absorbed_by_an_opaque_piece_percent": 42, "daylight_through_a_10_nm_film_percent": 29, "width_of_hyperbolic_range_eV": 0.2, "absorption_of_a_small_sphere_in_water_um2_per_um3": {"400 to 700 nm": 21, "700 to 1350 nm": 6.2}, "mean_interband_ε2_from_800_to_2500_nm": 19}, "structure": {"cell": {"a": 4.325, "c": 7.045}, "sites": [["La", "1a", 0, 0, 0], ["Mg", "1b", 0, 0, 0.5], ["Ir", "2d", "1/3", "2/3", 0.3095], ["Ge", "2d", "1/3", "2/3", 0.6941]], "relaxed_in": "r²SCAN", "starting_structure": "a calculated one from the Alexandria database"}, "ground_state": {"method": "r²SCAN", "program": "dft", "energy_above_hull_meV_per_atom": 76, "magnetic_order": "none"}, "notes_on_the_results": {"notes": ["The free electrons' plasma energy is 5.22 eV (6.1 across c and 2.8 along c). The plasmon is given for light polarised across c, where the crystal conducts best. That polarisation's ε₁ first rises through zero at 2.29 eV, but with an ε₂ of 10 that is too damped to count as a plasmon. The lowest zero that is sharp, or has little loss, is the plasmon at 15.52 eV.", "Up to 8 eV, the mean ε₂ of the transitions between bands has local peaks of 18 at 2.0 eV, 8.9 at 4.4 eV and 8.2 at 7.4 eV. For light polarised across c, the ε₂ of the transitions between bands is already over 1 at 0.3 eV, the lowest energy that is looked at, so no onset is given. A clear window, in which it stays under 1 just above the plasmon, is looked for only where the plasmon lies under 5 eV.", "At 633 nm, by axis, ε is −3.1 + 11i across c and 8.1 + 31i along c. Depending on the polarisation, it reflects 51% across c and 57% along c, a contrast of 7 points by the unrounded values.", "Between 0.5 and 5 eV, a small sphere of it in water absorbs with its most prominent peak at 3.31 eV, where its cross-section for each volume is 38 μm² per μm³ and ε is −0.22 + 7.6i for the polarisation that absorbs most. By 5 eV that cross-section has risen further, to 53. The sphere's plasmon needs ε₁ near −3.5 and a small ε₂.", "From 1.18 eV to 1.38 eV the crystal is hyperbolic: ε₁ is negative for one polarisation and positive for another, and in both larger in size than ε₂. The loss matters least at 1.31 eV, where ε is −15 + 13i across c and 17 + 14i along c. Its lower end is set by the positive ε₁, and just beyond it ε is 12 + 12i along c. Its upper end is set by the negative ε₁, and just beyond it ε is −13 + 13i across c.", "The remaining notes are on the crystal's structure and ground state.", "Started from a learned potential's guess instead, DFT relaxes the crystal into another form, with space group P-3m1 and 18.85 Å³ per atom, which is 40 meV per atom lower, and which the energy above the hull doesn't count."]}, "run_times": {"this_property": ["r²SCAN single point with independent-particle optics (6 atoms, 600 k-points, 99 bands, k·p interpolation between the k-points): 69 s on 4 vCPUs (AMD EPYC)."]}}